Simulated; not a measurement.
{"formula": "Y2CoRhAl4", "space_group": "Amm2", "property": "Bader charges", "method": {"name": "r²SCAN, with Bader's analysis of the density", "program": "our DFT code", "known_error": "In our tests on over 100 crystals, our DFT code's and VASP's mean charges of an element differed by 0.01 e in the median, and by about 0.3 e at most, in perchlorates, where our DFT code's match a calculation with all the electrons."}, "notes": ["Sites are numbered by element in the order of the structure's list, and are given only where an element's atoms differ by 0.05 e or more.", "A Bader charge is not an oxidation state: in a salt it's usually smaller, and in an alloy it also counts how the atoms share the space.", "Our own script averages the atoms' charges, and gives any maximum of the density on a bond between two like atoms of a non-metal or metalloid to those atoms.", "Electrons between the atoms, as in an electride, count as an atom's unless the density has a maximum there.", "The remaining notes are on the crystal's structure and ground state.", "r²SCAN puts the magnetic metals Cr, Fe and Co too low in energy beside many of their compounds, so one that has been made can seem unstable, most of all where that element is among its competing phases."], "structure": {"cell": {"a": 7.064, "b": 4.085, "c": 10.127}, "sites": [["Y", "2a", 0, 0, 0], ["Y", "2b", 0.5, 0, 0.1204], ["Co", "2a", 0, 0, 0.2739], ["Rh", "2b", 0.5, 0, 0.8442], ["Al", "4c", 0.186, 0, 0.7197], ["Al", "4c", 0.2966, 0, 0.3963]], "relaxed_in": "r²SCAN", "starting_structure": "a calculated one from the Open Quantum Materials Database"}, "values": {"mean_charges_e": {"Y": 1.62, "Co": -3.33, "Rh": -3.6, "Al": 0.92}, "charges_of_unlike_sites_e": {"Y1": 1.59, "Y2": 1.65, "Al1": 0.88, "Al2": 0.96}, "mean_basin_volumes_Å3": {"Y": 16.0, "Co": 28.0, "Rh": 32.6, "Al": 13.4}}, "ground_state": {"method": "r²SCAN", "program": "our DFT code", "energy_above_hull_meV_per_atom": 33, "magnetic_order": "none"}, "run_times": {"this_property": ["Our DFT code, r²SCAN single point with Bader charges (8 atoms, 600 k-points): 46 s on 4 vCPUs (AMD EPYC)."]}}